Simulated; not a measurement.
{"property": "adsorption energy", "adsorbate": "SiMe3(OH)", "adsorbate_name": "hydroxytrimethylsilane", "adsorbate_formula": "C3H10OSi", "surface": "bare CoSi₂(111), ending in a Si–Co–Si trilayer", "series": ["Adsorption of trimethylsilyl compounds, Me3SiX, on bare CoSi₂(111), ending in a Si–Co–Si trilayer, changing the group X", "Adsorption of SiMe3(OH) on bare silicides and aluminides, changing the compound"], "definition": "The energy of the slab with one adsorbate, less those of the relaxed clean slab and the free adsorbate, so that a negative one means binding. It has no zero-point, thermal or spin–orbit term.", "method": "Plane-wave PAW DFT, with a dipole correction and Gaussian smearing of 0.2 eV, extrapolated to none. r²SCAN+rVV10 relaxed the slabs at a cutoff of 570 eV with a shifted 3×3 mesh. rev-vdW-DF2 and vdW-DF2 each relaxed the lowest structure and its references again, with no search of its own (so a looser form may be lower in it) and with the slab scaled to its own lattice, at 510 eV (570 for vdW-DF2). The free adsorbate is in a box, at Γ with 0.01 eV of smearing, relaxed from a conformer that the learned potential OrbMol chose. The DFT code's cutoffs are the middle of a smooth edge, and its single points have its search for lower electronic states. The slab's runs have no spin.", "slab": "The slab was cut from the bulk crystal, with 3 Si–Co–Si trilayers. The lowest is held at the bulk's places. Its cell has 54 Si and 27 Co, and one adsorbate on one side, which is 0.91 per nm².", "search": "The learned potential PET-MAD with D3 and another learned potential proposed poses from 240 starts and 48 further moves. DFT took a few steps in 10 trials, and went on to relax 5. The search was for the whole molecule, and didn't look for its reactions, whose products may lie much lower. Starts were put in contact, so a barrier may lie between the gas and a structure here.", "known_errors": "This sort of face wasn't checked against measurements. On others r²SCAN+rVV10 mostly bound small adsorbates too strongly, with mean errors of 23% for atoms, radicals and CO on bare metals, 31% for other molecules there and 41% on bare conducting compounds. Against the RPA on its own structures, on Cu, Ru, Mo and TiN, r²SCAN+rVV10 bound molecules more strongly by 0.42 eV on average (44%, in 38 cases), and atoms and radicals by 0.45 eV (12%, in 17). rev-vdW-DF2 did so by 21% and 13%. In 70 random cases, two searches that were at least as thorough as this one differed by over 0.05 eV in five (by up to 1.2 eV, or about 50%), and in a sixth only one of them found a minimum with the molecule whole. So a lower structure is missed in a few per cent or more. In 25 cases, 1.3 to 2 times the area moved the energy by 0.02 eV on average (1%), and 0.19 at most. On ten metallic faces two more held layers moved CO's and O's energies by 0.06 eV on average (2%), and by 0.13 at most.", "adsorption_energy_eV": {"r²SCAN+rVV10": -0.95, "rev-vdW-DF2": -0.78, "vdW-DF2": -0.4}, "agreement": "The 3 functionals agree on the sign. They span 0.55 eV, or 58% of r²SCAN+rVV10's value.", "log10_of_the_desorption_rate_per_s": {"about": "Only an estimate, which takes the binding energy for the barrier. Its prefactor of 1e16 per second is assumed, and could be off by two or three powers of ten. Each 0.1 eV of error in the energy is about another, and r²SCAN+rVV10 mostly binds too strongly, so the true rate is probably higher, and may lie outside the range. A reaction may come first.", "150 °C": {"r²SCAN+rVV10": 5, "range_over_the_functionals": [5, 11]}, "300 °C": {"r²SCAN+rVV10": 8, "range_over_the_functionals": [8, 12]}}, "in_r²SCAN+rVV10": {"geometry": {"about": "A bond here is a distance within 0.4 Å of the sum of two covalent radii, or 0.3 Å with H.", "binding": "Its O is bonded to 1 Si of the surface.", "bonds_to_the_surface": {"adsorbate O (which had bonds to 1 H and 1 Si) to surface Si": {"ang": [1.87], "bond_index_ICOBI": [0.44]}}, "height_of_its_lowest_O_over_the_outermost_Si_ang": 1.76, "its_most_changed_bonds_free_and_adsorbed_ang": {"Si–O": [[1.657, 1.746]], "O–H": [[0.958, 0.98]], "Si–C": [[1.867, 1.848], [1.858, 1.843], [1.867, 1.855]]}, "angles_free_and_adsorbed_deg": {"at its bonded O": [[117.7], [117.1]]}, "largest_move_in_the_slab_but_for_H_ang": {"Co": 0.12}, "shortest_distance_to_its_periodic_images_ang": 7.14}, "parts_of_the_energy_eV": {"straining_the_slab": 0.06, "straining_the_adsorbate": 0.19, "joining_the_two_in_those_shapes": -1.2}, "rVV10's_term_within_the_whole_eV": -0.38, "bader_charges_e": {"net_on_the_adsorbate's_atoms": -0.07, "at_its_closest_bonds_before_and_after": {"adsorbate O (which had bonds to 1 H and 1 Si)": [-1.43, -1.54], "surface Si": [0.41, 0.86]}}, "dipole_of_the_free_adsorbate_debye": 1.27, "work_function_clean_and_covered_eV": [5.33, 3.94], "other_relaxed_structures": [{"binding": "No atom of it is within bonding distance of the surface, and it has no ordinary hydrogen bond.", "energy_from_the_same_zero_eV": -0.42}], "structure": {"about": "In Å, from the slab's nearest atom, with z along the outward normal.", "cell_ang": [[11.259, 0.0, 0.0], [-5.629, 9.75, 0.0], [0.0, 0.0, 29.0]], "adsorbate": ["Si 0.10 -0.42 3.37", "C 1.93 -0.54 3.32", "H 2.31 -0.93 4.27", "H 2.40 0.43 3.13", "H 2.27 -1.23 2.53", "C -0.75 -2.05 3.57", "H -1.82 -1.97 3.40", "H -0.59 -2.43 4.58", "H -0.35 -2.79 2.87", "C -0.54 0.86 4.54", "H -0.31 0.59 5.58", "H -0.09 1.84 4.35", "H -1.63 0.97 4.47", "O -0.37 0.24 1.82", "H -1.19 0.78 1.79"], "nearest_atoms_of_the_slab": ["Si 0.00 0.00 0.00", "Co -1.89 1.10 -0.69", "Si -1.88 3.24 0.06", "Si 3.76 0.01 0.05", "Si -3.74 0.02 0.06", "Si 1.88 -3.25 0.06", "Si -1.86 -3.25 0.05", "Co 1.89 1.07 -0.66", "Co 0.02 -2.17 -0.65", "Co 3.77 -2.17 -0.56", "Si 0.01 2.18 -1.36", "Si -1.88 -1.09 -1.36"]}}, "as_the_other_functionals_relaxed_it": {"rev-vdW-DF2": {"lattice_longer_by_percent": 0.8, "bond_from_its_O_to_Si_ang": 1.91}, "vdW-DF2": {"lattice_longer_by_percent": 3.1, "binding": "No atom of it is within bonding distance of the surface, and it has no ordinary hydrogen bond.", "distance_from_its_O_to_Si_ang": 2.69}}, "orbital_levels_from_the_vacuum_eV": {"about": "An empty level within 1.2 eV of the vacuum is left out.", "r²SCAN+rVV10": {"free_adsorbate": {"highest_filled": -6.87}}}, "runs_below": "They are those on the slab with its adsorbate, and any that ran out of memory. The references' had like inputs, and are left out with their warnings. The first steps were stopped after six on purpose, which the DFT code can call a failure.", "run_times": ["relaxations with a learned potential, and not DFT (96 atoms): 33 s on one shared H100.", "search for poses with the learned potential PET-MAD-S 1.6.0 and D3 (96 atoms): 1,786 s on 16 vCPUs (AMD EPYC).", "r²SCAN+rVV10 first steps from several poses in the DFT code, 3 runs (96 atoms): 551 to 1,463 s each on 8 vCPUs (AMD EPYC).", "r²SCAN+rVV10 relaxation, 5 runs (96 atoms): 290 to 2,188 s each on 8 vCPUs (AMD EPYC, Intel Xeon).", "r²SCAN+rVV10 single point, 2 runs (96 atoms): 584 to 630 s each on 8 vCPUs (AMD EPYC, Intel Xeon).", "rev-vdW-DF2 relaxation (96 atoms): 649 s on 8 vCPUs (AMD EPYC).", "rev-vdW-DF2 single point (96 atoms): 91 s on 8 vCPUs (AMD EPYC).", "vdW-DF2 relaxation (96 atoms): 4,243 s on 8 vCPUs (Intel Xeon).", "vdW-DF2 single point (96 atoms): 109 s on 8 vCPUs (AMD EPYC)."]}